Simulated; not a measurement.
{"formula": "Y10FeAl3", "space_group": "P6_3/mmc", "property": "orbital make-up of the electronic states", "method": {"name": "r²SCAN, with Löwdin's projections of the states", "program": "our DFT code", "known_error": "In our tests on 61 crystals, our DFT code and VASP agreed within 0.05 eV on a centre and 1 point on a share nine times in ten, but another choice of orbitals often changes a share by 10 to 60% of itself, and typically moves a centre by 0.1 eV, or by 0.3 for an early metal's d and 0.7 for a metal's p."}, "notes": ["Our DFT code projects the states on free atoms' orbitals, made orthogonal by Löwdin's method, and our own script averages over energy, so counts and shares are approximate.", "A shell's centre is the mean energy of the middle 80% of its filled states, over all its element's atoms, and its marks are the means around their 10% and 90% points. Its count includes its share of the bonds, so a formally empty shell has one too.", "Energies are from the Fermi level, and states are counted down to −12 eV, or −17 for Y 4d and Al 3p. A shell may have gaps between its marks, so its centre is a mean and needn't be a level. Weight in a distant band can pull a mark far out, and the centre too.", "Densities of states are of both spins, and are converged to about 5%, except beside narrow peaks and in dips. Those at the Fermi level are averaged over about 0.1 eV, so beside a steep edge they take in its tail.", "The rest of the states lies in shells that aren't named, such as most elements' outer s, or in no orbital, as between the atoms. Most metals' empty p shells aren't projected on, so their neighbours' counts and shares take in part of that weight.", "The d shell of Y is wide enough to take in part of the neighbours' states, so its weight in the filled states and at the Fermi level can be too high.", "The remaining notes are on the crystal's structure and ground state.", "r²SCAN puts the magnetic metals Cr, Fe and Co too low in energy beside many of their compounds, so one that has been made can seem unstable, most of all where that element is among its competing phases.", "r²SCAN can give a metal moments that are too large, or that the real one lacks, and can choose the wrong order."], "caution": "The crystal's structure or ground state is in some doubt; see the notes after the results.", "values": {"filled_shells": {"Y 4d": {"electrons_per_atom": 2.0, "centre_eV": -1.19, "lower_mark_eV": -3.2, "upper_mark_eV": -0.2}, "Fe 3d": {"electrons_per_atom": 6.9, "centre_eV": -1.81, "lower_mark_eV": -2.5, "upper_mark_eV": -0.5}, "Al 3p": {"electrons_per_atom": 2.4, "centre_eV": -1.83, "lower_mark_eV": -4.0, "upper_mark_eV": -0.5}}, "states_at_the_fermi_level_per_eV_per_atom": 0.74, "mean_states_per_eV_per_atom_in_ranges_from_the_fermi_level": {"−1.5 to 0 eV": 1.03, "−0.3 to 0 eV": 0.85, "0 to 0.3 eV": 0.79, "0 to 1.5 eV": 1.06}, "shares_at_the_fermi_level_percent": {"Y 4d": 72, "Al 3p": 10, "Fe 3d": 4, "the rest": 13}, "states_at_the_fermi_level_per_eV_per_atom_of_its_element": {"Y 4d": 0.75, "Fe 3d": 0.46, "Al 3p": 0.36}}, "structure": {"cell": {"a": 9.57, "c": 9.675}, "sites": [["Y", "2a", 0, 0, 0], ["Y", "6h", 0.5406, 0.0812, 0.25], ["Y", "12k", 0.2083, 0.4166, 0.0619], ["Fe", "2c", "1/3", "2/3", 0.25], ["Al", "6h", 0.8883, 0.7766, 0.25]], "relaxed_in": "r²SCAN", "starting_structure": "a guess, made by putting other elements into another crystal's structure, and relaxing or resizing it with learned potentials"}, "ground_state": {"method": "r²SCAN", "program": "our DFT code", "energy_above_hull_meV_per_atom": 32, "magnetic_order": "antiferromagnetic"}, "notes_on_the_results": {"notes": ["Within 1.5 eV of the Fermi level the density of states, per eV and atom and averaged over about 0.1 eV, is highest (1.49) at +1.45 eV. Within 1.5 eV of the Fermi level it is lowest (0.66) at −1.40 eV.", "The remaining notes are on the crystal's structure and ground state.", "In its magnetic order, a distortion shifts atoms by up to 0.02 Å, which is averaged out in the structure that is given."]}, "run_times": {"this_property": ["Our DFT code, r²SCAN single point with density of states (56 atoms, 5×5×5 k-mesh, 8×8×8 k-mesh for the density of states, spin-polarised): 22 min on 32 vCPUs (AMD EPYC)."]}}